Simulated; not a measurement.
{"formula": "AgInAl4Te8", "space_group": "C2", "property": "surface energy and band edges", "of": {"face": "(1 0 0)", "termination": "Te (out of AlTe2), with AlTe (out of AlTe2) at 0.23 Å and Te at 2.19 Å beneath it as cut"}, "method": {"name": "r²SCAN+rVV10 on a slab, with HSE06 for the band edges that are marked so", "program": "dft", "known_error": "In our tests on ten faces, ionisation energies were on average 0.4 eV off in HSE06 and 0.8 in r²SCAN, and up to 1.1 and 1.7 too low (MgO), and seven faces' affinities 0.3 and 0.4 eV off on average, and up to 0.9 and 1.2; the surface energy is untested."}, "notes": ["The cut isn't flat, but goes round some atoms.", "The cut breaks 3.9 Al–Te (2.68 to 2.69 Å) and 1.9 Ag–Te (2.77 Å) bonds per nm², for the two new faces together.", "The slab is bare and stoichiometric. A learned potential (PET-OMat) chose its cut and starting positions, from which r²SCAN+rVV10 relaxed it, with its middle held. A reconstruction may have been missed.", "The remaining notes are on the crystal's structure and ground state.", "r²SCAN+rVV10 puts Cu's and Ag's filled d levels too high, so such a compound's gap is typically 0.6 to 1.1 eV too narrow, and can close.", "With spin–orbit coupling a gap in r²SCAN+rVV10 is usually too narrow, so it needn't be nearer the real one than the gap without."], "caution": "Some of these results are doubtful; see the notes after them.", "structure": {"cell": {"a": 8.695, "b": 11.82, "c": 8.694, "beta": 90.23}, "sites": [["Ag", "2a", 0, 0, 0], ["In", "2b", 0, 0.5066, 0.5], ["Al", "2a", 0, 0.5156, 0], ["Al", "2b", 0, 0.9905, 0.5], ["Al", "4c", 0.2397, 0.7537, 0.2458], ["Te", "4c", 0.007, 0.3678, 0.2355], ["Te", "4c", 0.0167, 0.8642, 0.7416], ["Te", "4c", 0.2315, 0.1399, 0.4889], ["Te", "4c", 0.2447, 0.6399, 0.9903]], "relaxed_in": "r²SCAN+rVV10", "starting_structure": "a calculated one from the Materials Project", "slab": {"atoms": 70, "thickness_A": 21.7, "surface_cell": {"a": 8.69, "b": 11.82, "gamma": 90.0}}}, "values": {"surface_energy_J_per_m2": 0.48, "ionisation_energy_eV": 5.51, "electron_affinity_eV": 4.68, "ionisation_energy_hse06_eV": 5.77, "electron_affinity_hse06_eV": 4.54, "gap_at_face_eV": 0.82, "tensile_surface_stress_averaged_over_directions_N_per_m": 0.4, "outer_atoms_move_out_from_slab_middle_A": {"Te": 0.03}}, "ground_state": {"method": "r²SCAN+rVV10", "program": "dft", "energy_above_hull_meV_per_atom": 0, "magnetic_order": "none"}, "notes_on_the_results": {"notes": ["Relaxing moves Te atoms by up to 1.4 Å, so the values are of a face that has rearranged, and may no longer end as it was cut.", "The values leave out spin–orbit coupling, which takes the crystal's gap from 0.82 to 0.67 eV, and can move both band edges."]}, "run_times": {"this_property": ["The learned potential PET-OMat, first guess at the structure, which DFT may not use (14 atoms): 8 s on 4 vCPUs (AMD EPYC).", "The learned potential PET-OMat, screening and relaxations of candidate slabs, 3 runs (at most 128 atoms): from 1.8 min (1 face) to 7.9 min (17 faces) on 16 vCPUs (AMD EPYC), summing to 13 min.", "r²SCAN+rVV10 relaxation in a fixed cell, 9 runs (cell with vacuum): from 28 s (28 atoms, 9 k-points, 6 steps) to 9.3 min (84 atoms, 15 k-points, 6 steps) on 16 vCPUs (AMD EPYC), summing to 32 min.", "r²SCAN+rVV10 single point, 23 runs: from 12 s (14 atoms, 4×4×4 k-mesh) to 5.4 min (84 atoms, 28 k-points, cell with vacuum) on 16 vCPUs (AMD EPYC), summing to 36 min.", "r²SCAN+rVV10 single point with band energies, 4 runs (cell with vacuum): from 82 s (42 atoms, 16 k-points, bands at 20 k-points) to 8.6 min (84 atoms, 28 k-points, bands at 17 k-points) on 16 vCPUs (AMD EPYC), summing to 18 min.", "r²SCAN+rVV10 single point with band energies, 2 runs (14 atoms, 45 k-points, bands at 1 k-point): 20 to 27 s each on 4 vCPUs (AMD EPYC).", "HSE06 single point with band energies (14 atoms, 45 k-points, bands at 3 k-points): 44 s on 32 vCPUs (AMD EPYC).", "HSE06 single point (14 atoms, 45 k-points): 2.2 min on 32 vCPUs (AMD EPYC).", "HSE06 single point, 4 runs (cell with vacuum): from 2.0 min (28 atoms, 9 k-points) to 11 min (56 atoms, 6 k-points) on 16 vCPUs (AMD EPYC), summing to 24 min.", "Together these used 35 vCPU-hours.", "These runs were for 4 cuts of its faces together."]}}